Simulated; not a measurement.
{"formula": "C12H14CuN4O4", "space_group": "P2_1", "property": "electric field gradients and quadrupole couplings", "method": {"name": "r²SCAN+rVV10", "program": "dft", "known_error": "In our tests on 74 crystals, none a known magnet or with a U, 83 quadrupole couplings lay typically 10% from the measured ones, but small ones can be far off, and in four salts with nearly degenerate d orbitals Fe's Mössbauer splittings were mostly 1.6 to 3 times too large."}, "notes": ["The gradients are for atoms at rest. Vzz is the tensor's principal value of largest size. A coupling is the size of eQVzz/h, for the isotope's tabulated quadrupole moment Q (Stone, IAEA, INDC(NDS)-0833, 2021). A site's number counts its element's sites in the structure's order.", "The gradients are those of the magnetic state, whose order, uneven filling of the orbitals or slight distortion can give a site a gradient or an asymmetry that the structure's symmetry forbids. Where it makes a site's atoms differ, the largest is given. An NQR line leaves out the hyperfine field of that order, which would split it.", "Our tests had no ²H, and no ¹⁴N in a molecule. Where water or a CH₃, NH₃ or NH₄ group turns, a measured coupling is an average, and can be far smaller.", "The remaining notes are on the crystal's structure and ground state.", "r²SCAN binds monovalent Cu in oxides too weakly against divalent Cu and the metal, by about 0.1 eV for each Cu atom in our test against measurement. So it makes Cu₂O unstable against CuO and Cu, though the real one is stable.", "Without a U, the gap in r²SCAN+rVV10 of a compound with moments on an open d shell can be several times too narrow.", "r²SCAN+rVV10 can choose the wrong magnetic order, or give one to a crystal that really has none."], "caution": "Some of these results are doubtful; see the notes after them.", "structure": {"cell": {"a": 7.416, "b": 9.411, "c": 9.482, "beta": 89.95}, "sites": [["Cu", "2a", 0.2348, 0.0023, 0.2477], ["C", "2a", 0.0009, 0.1918, 0.7074], ["C", "2a", 0.098, 0.6798, 0.7937], ["C", "2a", 0.0882, 0.497, 0.9336], ["C", "2a", 0.1801, 0.0732, 0.5188], ["C", "2a", 0.191, 0.158, 0.656], ["C", "2a", 0.2442, 0.5671, 0.9617], ["C", "2a", 0.2708, 0.4046, 0.5657], ["C", "2a", 0.329, 0.9117, 0.9799], ["C", "2a", 0.3902, 0.7913, 0.8795], ["C", "2a", 0.414, 0.4927, 0.5878], ["C", "2a", 0.4534, 0.841, 0.7361], ["C", "2a", 0.4615, 0.3035, 0.7122], ["O", "2a", 0.1276, 0.9485, 0.5275], ["O", "2a", 0.2595, 0.8654, 0.0942], ["O", "2a", 0.223, 0.1368, 0.4045], ["O", "2a", 0.3567, 0.0376, 0.95], ["N", "2a", 0.0026, 0.0679, 0.1716], ["N", "2a", 0.2497, 0.6817, 0.8726], ["N", "2a", 0.3033, 0.2851, 0.6448], ["N", "2a", 0.4675, 0.929, 0.3198], ["H", "2a", 0.005, 0.2371, 0.8128], ["H", "2a", 0.067, 0.7568, 0.7127], ["H", "2a", 0.067, 0.7656, 0.364], ["H", "2a", 0.0762, 0.5932, 0.2875], ["H", "2a", 0.0356, 0.4017, 0.9806], ["H", "2a", 0.1497, 0.4161, 0.5041], ["H", "2a", 0.2572, 0.0907, 0.734], ["H", "2a", 0.3416, 0.8697, 0.6674], ["H", "2a", 0.3524, 0.5475, 0.0347], ["H", "2a", 0.4391, 0.5965, 0.5443], ["H", "2a", 0.5344, 0.7598, 0.6847], ["H", "2a", 0.5023, 0.7397, 0.9348], ["H", "2a", 0.4826, 0.7265, 0.2161], ["H", "2a", 0.4615, 0.4345, 0.2507]], "relaxed_in": "r²SCAN+rVV10", "starting_structure": "a measured one from the Crystallography Open Database"}, "values": {"sites": {"Cu": {"Vzz_1e21_V_per_m2": 4.26, "asymmetry": 0.97, "isotope": "63Cu", "quadrupole_coupling_size_MHz": 22.7, "highest_NQR_line_MHz": 13.0}, "C1": {"Vzz_1e21_V_per_m2": 1.35, "asymmetry": 0.19}, "C2": {"Vzz_1e21_V_per_m2": -1.93, "asymmetry": 0.36}, "C3": {"Vzz_1e21_V_per_m2": -2.15, "asymmetry": 0.08}, "C4": {"Vzz_1e21_V_per_m2": 3.68, "asymmetry": 0.39}, "C5": {"Vzz_1e21_V_per_m2": 3.57, "asymmetry": 0.33}, "C6": {"Vzz_1e21_V_per_m2": -2.6, "asymmetry": 0.4}, "C7": {"Vzz_1e21_V_per_m2": -2.71, "asymmetry": 0.35}, "C8": {"Vzz_1e21_V_per_m2": 3.6, "asymmetry": 0.36}, "C9": {"Vzz_1e21_V_per_m2": 3.53, "asymmetry": 0.33}, "C10": {"Vzz_1e21_V_per_m2": -2.01, "asymmetry": 0.23}, "C11": {"Vzz_1e21_V_per_m2": 1.22, "asymmetry": 0.4}, "C12": {"Vzz_1e21_V_per_m2": -1.85, "asymmetry": 0.22}, "O1": {"Vzz_1e21_V_per_m2": -13.2, "asymmetry": 0.36, "isotope": "17O", "quadrupole_coupling_size_MHz": 8.16, "highest_NQR_line_MHz": 2.39}, "O2": {"Vzz_1e21_V_per_m2": 10.4, "asymmetry": 0.66, "isotope": "17O", "quadrupole_coupling_size_MHz": 6.41, "highest_NQR_line_MHz": 1.8}, "O3": {"Vzz_1e21_V_per_m2": 9.93, "asymmetry": 0.69, "isotope": "17O", "quadrupole_coupling_size_MHz": 6.15, "highest_NQR_line_MHz": 1.71}, "O4": {"Vzz_1e21_V_per_m2": -13.9, "asymmetry": 0.24, "isotope": "17O", "quadrupole_coupling_size_MHz": 8.6, "highest_NQR_line_MHz": 2.55}, "N1": {"Vzz_1e21_V_per_m2": -4.08, "asymmetry": 0.69, "isotope": "14N", "quadrupole_coupling_size_MHz": 2.02, "highest_NQR_line_MHz": 1.86}, "N2": {"Vzz_1e21_V_per_m2": -4.79, "asymmetry": 0.18, "isotope": "14N", "quadrupole_coupling_size_MHz": 2.37, "highest_NQR_line_MHz": 1.88}, "N3": {"Vzz_1e21_V_per_m2": -4.49, "asymmetry": 0.11, "isotope": "14N", "quadrupole_coupling_size_MHz": 2.22, "highest_NQR_line_MHz": 1.73}, "N4": {"Vzz_1e21_V_per_m2": -3.97, "asymmetry": 0.73, "isotope": "14N", "quadrupole_coupling_size_MHz": 1.96, "highest_NQR_line_MHz": 1.83}, "H1": {"Vzz_1e21_V_per_m2": 2.86, "asymmetry": 0.02, "isotope": "2H", "quadrupole_coupling_size_MHz": 0.197, "highest_NQR_line_MHz": 0.149}, "H2": {"Vzz_1e21_V_per_m2": 2.8, "asymmetry": 0.1, "isotope": "2H", "quadrupole_coupling_size_MHz": 0.193, "highest_NQR_line_MHz": 0.15}, "H3": {"Vzz_1e21_V_per_m2": 2.65, "asymmetry": 0.04, "isotope": "2H", "quadrupole_coupling_size_MHz": 0.183, "highest_NQR_line_MHz": 0.139}, "H4": {"Vzz_1e21_V_per_m2": 2.83, "asymmetry": 0.03, "isotope": "2H", "quadrupole_coupling_size_MHz": 0.195, "highest_NQR_line_MHz": 0.148}, "H5": {"Vzz_1e21_V_per_m2": 3.0, "asymmetry": 0.07, "isotope": "2H", "quadrupole_coupling_size_MHz": 0.208, "highest_NQR_line_MHz": 0.159}, "H6": {"Vzz_1e21_V_per_m2": 2.81, "asymmetry": 0.11, "isotope": "2H", "quadrupole_coupling_size_MHz": 0.194, "highest_NQR_line_MHz": 0.151}, "H7": {"Vzz_1e21_V_per_m2": 2.54, "asymmetry": 0.09, "isotope": "2H", "quadrupole_coupling_size_MHz": 0.175, "highest_NQR_line_MHz": 0.135}, "H8": {"Vzz_1e21_V_per_m2": 2.67, "asymmetry": 0.04, "isotope": "2H", "quadrupole_coupling_size_MHz": 0.185, "highest_NQR_line_MHz": 0.14}, "H9": {"Vzz_1e21_V_per_m2": 2.89, "asymmetry": 0.1, "isotope": "2H", "quadrupole_coupling_size_MHz": 0.2, "highest_NQR_line_MHz": 0.155}, "H10": {"Vzz_1e21_V_per_m2": 2.99, "asymmetry": 0.08, "isotope": "2H", "quadrupole_coupling_size_MHz": 0.207, "highest_NQR_line_MHz": 0.159}, "H11": {"Vzz_1e21_V_per_m2": 2.78, "asymmetry": 0.03, "isotope": "2H", "quadrupole_coupling_size_MHz": 0.192, "highest_NQR_line_MHz": 0.145}, "H12": {"Vzz_1e21_V_per_m2": 2.5, "asymmetry": 0.06, "isotope": "2H", "quadrupole_coupling_size_MHz": 0.173, "highest_NQR_line_MHz": 0.132}, "H13": {"Vzz_1e21_V_per_m2": 2.92, "asymmetry": 0.08, "isotope": "2H", "quadrupole_coupling_size_MHz": 0.202, "highest_NQR_line_MHz": 0.156}, "H14": {"Vzz_1e21_V_per_m2": 2.86, "asymmetry": 0.04, "isotope": "2H", "quadrupole_coupling_size_MHz": 0.197, "highest_NQR_line_MHz": 0.15}}}, "ground_state": {"method": "r²SCAN+rVV10", "program": "dft", "energy_above_hull_meV_per_atom": 204, "magnetic_order": "ferromagnetic", "kind_of_order_is_decided_in_this_method": false}, "notes_on_the_results": {"notes": ["By Löwdin's projections, Cu's d orbitals hold 9.32 electrons, and dxy + dx²−y² − (dxz + dyz)/2 − dz² is +0.29, with z along the axis of Vzz. These counts move charge from anions to cations, so they compare only between sites with like neighbours, and to about 0.03 electron. A positive imbalance makes Vzz more positive, but uneven p orbitals, which aren't counted, often outweigh it.", "Where the asymmetry is near 1, Vzz's sign and axis say little.", "The remaining notes are on the crystal's structure and ground state.", "Its volume ends 7% smaller and its cell's b ends 6% shorter than in the measured structure from which it began. The calculation leaves out thermal and zero-point expansion.", "The magnetic order is undecided, since the lowest states are too close to rank with confidence. The spins lie 7.4 Å or more apart and hardly couple, so they would be paramagnetic at all but the lowest temperatures."]}, "run_times": {"this_property": ["r²SCAN+rVV10 single point with electric field gradients (70 atoms, 60 k-points, spin-polarised): 1.9 min on 16 vCPUs (AMD EPYC).", "r²SCAN+rVV10 single point (70 atoms, 60 k-points, spin-polarised): 2.3 min on 16 vCPUs (AMD EPYC).", "Together these used 66 vCPU-minutes."]}}